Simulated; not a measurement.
{"formula": "Fe2RhPt", "space_group": "P4/mmm", "property": "surface energy and work function", "of": {"face": "(1 1 1)", "termination": "Fe2RhPt, with Fe2RhPt at 2.18 Å beneath it as cut"}, "method": {"name": "r²SCAN on a slab", "program": "dft", "known_error": "In our r²SCAN tests on four faces of Fe and Ni, work functions were 0.25 to 1.0 eV too low, and Fe's mean surface energy matched measurement; other magnets' are untested."}, "notes": ["The slab was started in the crystal's magnetic order, and no other was tried at the face.", "The surface stress is rough: in our test on one face of a metal, it went from 0.8 to 1.9 N/m with the mesh and the thickness.", "The moments are sizes, for each element's outermost atoms, however deep those lie. Each is within a sphere whose radius is about 0.4 of its atom's shortest bond, so a change in that bond at the face changes the value by that alone.", "The cut breaks 16.1 Fe–Pt (2.63 Å), 16.1 Fe–Rh (2.63 Å), 8.0 Fe–Fe (2.79 Å) and 8.0 Rh–Pt (2.79 Å) bonds per nm², for the two new faces together.", "The slab is bare and stoichiometric. A learned potential (PET-OMat) chose its cut and starting positions, from which r²SCAN relaxed it. A reconstruction may have been missed, and no other thickness was tried.", "The values leave out spin–orbit coupling.", "The remaining notes are on the crystal's structure and ground state.", "r²SCAN puts the magnetic metals Cr, Fe and Co too low in energy beside many of their compounds, so one that has been made can seem unstable, most of all where that element is among its competing phases.", "r²SCAN can give a metal moments that are too large, or that the real one lacks, and can choose the wrong order."], "values": {"surface_energy_J_per_m2": 2.15, "work_function_eV": 4.83, "tensile_surface_stress_averaged_over_directions_N_per_m": 2.6, "outer_atoms_move_out_from_slab_middle_A": {"Rh": -0.08, "Pt": -0.04, "Fe": 0.01}, "moment_within_spheres_of_topmost_atoms_μB": {"Fe": 3.45}, "their_moment_within_spheres_in_the_crystal_μB": {"Fe": 3.35}}, "structure": {"cell": {"a": 3.95, "c": 3.47}, "sites": [["Fe", "2e", 0, 0.5, 0.5], ["Rh", "1a", 0, 0, 0], ["Pt", "1c", 0.5, 0.5, 0]], "relaxed_in": "r²SCAN", "starting_structure": "a calculated one from the Alexandria database", "slab": {"atoms": 40, "thickness_A": 10.9, "surface_cell": {"a": 5.59, "b": 8.91, "gamma": 90.0}}}, "ground_state": {"method": "r²SCAN", "program": "dft", "energy_above_hull_meV_per_atom": 13, "magnetic_order": "antiferromagnetic"}, "run_times": {"this_property": ["The learned potential PET-OMat, first guess at the structure, which DFT may not use (8 atoms): 8 s on 4 vCPUs (Intel Xeon).", "The learned potential PET-OMat, screening and relaxations of candidate slabs, 3 runs (at most 96 atoms): from 29 s (1 face) to 2.6 min (13 faces) on 16 vCPUs (AMD EPYC), summing to 3.6 min.", "r²SCAN relaxation in a fixed cell, 3 runs (spin-polarised, cell with vacuum): from 46 s (24 atoms, 60 k-points, 4 steps) to 3.5 min (40 atoms, 35 k-points, 6 steps) on 16 vCPUs, summing to 5.7 min.", "r²SCAN single point, 6 runs (spin-polarised): from 15 s (8 atoms, 1,904 k-points) to 3.0 min (40 atoms, 70 k-points, cell with vacuum) on 16 vCPUs, summing to 5.7 min.", "Together these used 4.0 vCPU-hours.", "These runs were for 3 cuts of its faces together."]}}